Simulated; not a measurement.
{"formula": "Sc3Ru2RhAl3", "space_group": "P-62m", "property": "orbital make-up of the electronic states", "method": {"name": "r²SCAN, with Löwdin's projections of the states", "program": "our DFT code", "known_error": "In our tests on 61 crystals, our DFT code and VASP agreed within 0.05 eV on a centre and 1 point on a share nine times in ten, but another choice of orbitals often changes a share by 10 to 60% of itself, and typically moves a centre by 0.1 eV, or by 0.3 for an early metal's d and 0.7 for a metal's p."}, "notes": ["Our DFT code projects the states on free atoms' orbitals, made orthogonal by Löwdin's method, and our own script averages over energy, so counts and shares are approximate.", "A shell's centre is the mean energy of the middle 80% of its filled states, over all its element's atoms, and its marks are the means around their 10% and 90% points. Its count includes its share of the bonds, so a formally empty shell has one too.", "Energies are from the Fermi level, and states are counted down to −12 eV, or −17 for Sc 3d and Al 3p. A shell may have gaps between its marks, so its centre is a mean and needn't be a level. Weight in a distant band can pull a mark far out, and the centre too.", "Densities of states are of both spins, and are converged to about 5%, except beside narrow peaks and in dips. Those at the Fermi level are averaged over about 0.1 eV, so beside a steep edge they take in its tail.", "The rest of the states lies in shells that aren't named, such as most elements' outer s, or in no orbital, as between the atoms. Most metals' empty p shells aren't projected on, so their neighbours' counts and shares take in part of that weight.", "The d shell of Sc is wide enough to take in part of the neighbours' states, so its weight in the filled states and at the Fermi level can be too high."], "structure": {"cell": {"a": 6.677, "c": 3.93}, "sites": [["Sc", "3f", 0.4157, 0, 0], ["Ru", "2d", "1/3", "2/3", 0.5], ["Rh", "1a", 0, 0, 0], ["Al", "3g", 0.7558, 0, 0.5]], "relaxed_in": "r²SCAN", "starting_structure": "a calculated one from the Alexandria database"}, "values": {"filled_shells": {"Sc 3d": {"electrons_per_atom": 1.7, "centre_eV": -2.3, "lower_mark_eV": -4.6, "upper_mark_eV": -0.5}, "Ru 4d": {"electrons_per_atom": 7.7, "centre_eV": -2.2, "lower_mark_eV": -3.6, "upper_mark_eV": -1.0}, "Rh 4d": {"electrons_per_atom": 8.6, "centre_eV": -3.02, "lower_mark_eV": -4.8, "upper_mark_eV": -1.7}, "Al 3p": {"electrons_per_atom": 2.2, "centre_eV": -3.27, "lower_mark_eV": -6.1, "upper_mark_eV": -0.6}}, "states_at_the_fermi_level_per_eV_per_atom": 0.72, "mean_states_per_eV_per_atom_in_ranges_from_the_fermi_level": {"−1.5 to 0 eV": 0.48, "−0.3 to 0 eV": 0.52, "0 to 0.3 eV": 0.84, "0 to 1.5 eV": 0.69}, "shares_at_the_fermi_level_percent": {"Sc 3d": 33, "Al 3p": 27, "Ru 4d": 22, "Rh 4d": 5, "the rest": 13}, "states_at_the_fermi_level_per_eV_per_atom_of_its_element": {"Sc 3d": 0.7, "Ru 4d": 0.71, "Rh 4d": 0.34, "Al 3p": 0.59}}, "ground_state": {"method": "r²SCAN", "program": "our DFT code", "energy_above_hull_meV_per_atom": 90, "magnetic_order": "none"}, "notes_on_the_results": {"notes": ["Within 1.5 eV of the Fermi level the density of states, per eV and atom and averaged over about 0.1 eV, is highest (1.00) at the lower end of that range. Within 1.5 eV of the Fermi level it is lowest (0.32) at −1.25 eV."]}, "run_times": {"this_property": ["Our DFT code, r²SCAN single point with density of states (9 atoms, 324 k-points, 2,448-point k-mesh for the density of states): 18 s on 16 vCPUs (AMD EPYC)."]}}